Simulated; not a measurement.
{"formula": "Y2Mo4Si3C3", "space_group": "C2/c", "property": "orbital make-up of the electronic states", "method": {"name": "r²SCAN, with Löwdin's projections of the states", "program": "our DFT code", "known_error": "In our tests on 61 crystals, our DFT code and VASP agreed within 0.05 eV on a centre and 1 point on a share nine times in ten, but another choice of orbitals often changes a share by 10 to 60% of itself, and typically moves a centre by 0.1 eV, or by 0.3 for an early metal's d and 0.7 for a metal's p."}, "notes": ["Our DFT code projects the states on free atoms' orbitals, made orthogonal by Löwdin's method, and our own script averages over energy, so counts and shares are approximate.", "A shell's centre is the mean energy of the middle 80% of its filled states, over all its element's atoms, and its marks are the means around their 10% and 90% points. Its count includes its share of the bonds, so a formally empty shell has one too.", "Energies are from the Fermi level, and states are counted down to −17 eV. A shell may have gaps between its marks, so its centre is a mean and needn't be a level. Weight in a distant band can pull a mark far out, and the centre too.", "Densities of states are of both spins, and are converged to about 5%, except beside narrow peaks and in dips. Those at the Fermi level are averaged over about 0.1 eV, so beside a steep edge they take in its tail.", "The rest of the states lies in shells that aren't named, such as most elements' outer s, or in no orbital, as between the atoms. Most metals' empty p shells aren't projected on, so their neighbours' counts and shares take in part of that weight.", "The d shell of Y is wide enough to take in part of the neighbours' states, so its weight in the filled states and at the Fermi level can be too high."], "structure": {"cell": {"a": 9.402, "b": 5.461, "c": 13.598, "beta": 103.77}, "sites": [["Y", "8f", 0.0402, 0.0823, 0.8785], ["Mo", "8f", 0.1099, 0.4071, 0.0815], ["Mo", "8f", 0.2272, 0.4213, 0.4187], ["Si", "4e", 0, 0.4257, 0.25], ["Si", "8f", 0.2462, 0.1592, 0.2498], ["C", "4c", 0.25, 0.25, 0], ["C", "8f", 0.0859, 0.257, 0.5002]], "relaxed_in": "r²SCAN", "starting_structure": "a calculated one from the Open Quantum Materials Database"}, "values": {"filled_shells": {"Y 4d": {"electrons_per_atom": 2.2, "centre_eV": null, "lower_mark_eV": null, "upper_mark_eV": -0.6}, "Mo 4d": {"electrons_per_atom": 5.2, "centre_eV": -3.39, "lower_mark_eV": null, "upper_mark_eV": -0.6}, "Si 3p": {"electrons_per_atom": 2.8, "centre_eV": -4.01, "lower_mark_eV": null, "upper_mark_eV": -1.4}, "C 2p": {"electrons_per_atom": 3.1, "centre_eV": -4.63, "lower_mark_eV": -6.0, "upper_mark_eV": -2.5}}, "states_at_the_fermi_level_per_eV_per_atom": 0.37, "mean_states_per_eV_per_atom_in_ranges_from_the_fermi_level": {"−1.5 to 0 eV": 0.48, "−0.3 to 0 eV": 0.43, "0 to 0.3 eV": 0.38, "0 to 1.5 eV": 0.47}, "shares_at_the_fermi_level_percent": {"Mo 4d": 67, "Y 4d": 11, "Si 3p": 7, "C 2p": 7, "the rest": 7}, "states_at_the_fermi_level_per_eV_per_atom_of_its_element": {"Y 4d": 0.25, "Mo 4d": 0.74, "Si 3p": 0.11, "C 2p": 0.097}}, "ground_state": {"method": "r²SCAN", "program": "our DFT code", "energy_above_hull_meV_per_atom": 72, "magnetic_order": "none"}, "notes_on_the_results": {"notes": ["Part of Y 4d lies far down, among the s bands, which pull its lower mark down to −9.6 eV, and can pull its centre too, which comes out at −3.43 eV, so neither is given as a value.", "Part of Mo 4d lies far down, among the s bands, which pull its lower mark down to −7.8 eV, so that isn't given as a value.", "Part of Si 3p lies far down, among the s bands, which pull its lower mark down to −8.3 eV, so that isn't given as a value.", "Within 1.5 eV of the Fermi level the density of states, per eV and atom and averaged over about 0.1 eV, is highest (0.59) at −1.05 eV. Within 1.5 eV of the Fermi level it is lowest (0.31) at the lower end of that range."]}, "run_times": {"this_property": ["Our DFT code, r²SCAN single point with density of states (24 atoms, 8×8×8 k-mesh, 14×14×14 k-mesh for the density of states): 8.6 min on 16 vCPUs (AMD EPYC)."]}}